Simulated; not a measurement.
{"formula": "TiMoRh6", "space_group": "P4/mmm", "property": "plasma frequency and Fermi velocity", "method": {"name": "r²SCAN", "program": "The DFT code and BoltzTraP2 26.3.1", "known_error": "In our tests on 28 metals, its plasma frequencies missed the measured ones by 13% in the median and were mostly too high, most of all in the magnets Fe and FeSn, at 1.7 and 2.6 times the measured."}, "notes": ["BoltzTraP2 interpolated the bands from 7776 irreducible k-points. The sums over the Fermi surface are at 300 K, without spin–orbit coupling. The plasma frequency is Drude's, unscreened. All electrons are taken to have one mean free path λ, which isn't calculated. Correlations that make electrons heavier are left out."], "structure": {"cell": {"a": 5.404, "c": 3.828}, "sites": [["Ti", "1a", 0, 0, 0], ["Mo", "1c", 0.5, 0.5, 0], ["Rh", "2f", 0, 0.5, 0], ["Rh", "4k", 0.252, 0.252, 0.5]], "relaxed_in": "r²SCAN", "starting_structure": "a calculated one from the Alexandria database"}, "values": {"plasma_frequency_eV": 5.47, "rms_fermi_velocity_1e5_m_per_s": 5.65, "resistivity_times_mean_free_path_1e-16_ohm_m2": 9.88, "lowest_plasma_frequency_eV": 5.43, "highest_plasma_frequency_eV": 5.49, "resistivity_times_mean_free_path_along_best_axis_1e-16_ohm_m2": 9.73, "resistivity_times_mean_free_path_along_worst_axis_1e-16_ohm_m2": 10.2}, "ground_state": {"method": "r²SCAN", "program": "dft", "energy_above_hull_meV_per_atom": 0, "magnetic_order": "none"}, "notes_on_the_results": {"notes": ["The plasma frequency is 5.49 eV in the ab plane and 5.43 along c, with a root mean square of 5.47. On their own k-mesh, these sums have 0.50 states per eV and atom at the Fermi level.", "The resistivity times λ is 9.73 × 10⁻¹⁶ Ω m² in the ab plane and 10.2 along c, with a harmonic mean of 9.88."]}, "run_times": {"this_property": ["r²SCAN single point with band energies, 2 runs (8 atoms, 350 k-points): 12 s (bands at 80 k-points) and 14 s (bands at 180 k-points) on 4 vCPUs (AMD EPYC).", "r²SCAN single point with band energies, 17 runs (8 atoms, 350 k-points): from 9 s (bands at 320 k-points) to 17 s (bands at 1,110 k-points) on 16 vCPUs (AMD EPYC), summing to 3.8 min.", "BoltzTraP2, band interpolation and Boltzmann transport, 5 runs (8 atoms, 8 bands): from 7 s (80 irreducible k-points) to 1.8 min (2,873 irreducible k-points) on 4 vCPUs (AMD EPYC), summing to 2.6 min.", "BoltzTraP2, band interpolation and Boltzmann transport (8 atoms, 8 bands, 7,776 irreducible k-points): 6.9 min on 32 vCPUs (AMD EPYC).", "Together these used 4.9 vCPU-hours."]}}